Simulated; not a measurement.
{"material": "amorphous SiO₂/largely crystalline HfO₂ with an oxide layer of 50% B and 50% V", "family": "dipole layers between amorphous silica and largely crystalline hafnia", "design": {"dopant": "B", "codopant": "V", "share": 50}, "added_cations_1e14_per_cm2": {"B": 3.63, "V": 3.63}, "method": "Learned potentials made this structure. NEP89 quenched the two films, and PET-MAD relaxed them, and then, with every mass set to 25 u, melted the middle of the stack at 5000 K, held it at 3200 K for 4.5 ps, cooled it to 1400 K in 9 ps and then to 100 K, and relaxed it. r²SCAN at 500 eV (PAW, Γ point, dipole correction) then relaxed it for up to 12 steps, towards 0.12 eV/Å. Atoms tagged 0 stayed where the potentials put them, and those tagged 2 moved as one body. The undoped stacks' and crystalline oxides' values were calculated beforehand in the DFT code, with the same PAW files. A threshold shift is the vacuum step of a blank, which is the same stack with a layer of HfO₂, less this stack's.", "check_against_measurements": "This method missed its check: for six elements, differences between mean shifts were 0.32 V off, where 0.25 was allowed and predicting no change gives 0.44. That supports a large change's direction, and not its size. The other quantities are unchecked. No measured shift was compared for B. No measured shift was compared for V.", "limits": "There is no silicon channel, gate metal or fixed charge, and the layer was put at the interface by hand. The potentials have no explicit long-range electrostatics. PET-MAD's energies favour large dipoles more than r²SCAN's do, so it probably exaggerates differences between layers. The slab's free faces can set its gap. The melt's height is fixed by an assumed volume for each oxide, which the added thickness mostly repeats.", "note": "This is one small glass. Its step scatters from glass to glass by 0.6 to 1.2 V, depending on the layer, so only the mean of many is a prediction. A state's shares are as the DFT code divides it among the atoms, and another division would give other shares.", "zero_of_the_shifts": "The blank only adds HfO₂ to HfO₂, which should shift nothing, yet its vacuum step lies 0.26 ± 0.05 V from that of the stack with no layer, for an unknown cause. So the zero of these shifts is unsure by about that much, and those from the blank were mostly more negative than the measured ones. This layer's mean shift is negative from the blank and positive from the stack with no layer, so the calculation doesn't show which way it moves a threshold.", "threshold_shift_of_all_cells_V": {"mean": -0.164, "standard_error": 0.074, "cells": 119, "mean_from_the_stack_with_no_layer": 0.111}, "r2SCAN": {"vacuum_step_hafnia_less_silica_eV": -1.021, "slab_gap_eV": 2.081, "highest_filled_state_shares": {"Si": 0.0, "O": 0.95, "Hf": 0.05, "B": 0.0, "V": 0.0}, "lowest_empty_state_shares": {"Si": 0.0, "O": 0.25, "Hf": 0.03, "B": 0.0, "V": 0.71}, "threshold_shift_V": -0.352, "largest_force_left_eV_per_angstrom": 0.082, "dopants": {"B": {"effective_coordination_number": 2.98, "oxygen_bond_angstrom": 1.374, "share_of_its_oxygens_on_Si": 0.09, "share_of_its_oxygens_on_Hf": 0.55}, "V": {"effective_coordination_number": 3.83, "oxygen_bond_angstrom": 1.719, "share_of_its_oxygens_on_Si": 0.13, "share_of_its_oxygens_on_Hf": 0.53}}, "Si_O_Si_bridges": 46, "oxygens_on_one_Si": 4, "O_O_bonds": 0}, "structure_from_the_learned_potentials": {"cell_angstrom": [10.5, 10.5, 29.0], "elements": "Si Si Si O Si O Si O O O O Si Si Si Si O O Si O Si Si O O Si O Si O O Si O O Si O Si O Si Si O Si Si Si O O O O O O O O Si O O O O Si O O O O O O O O O O O O O O O O O O Hf Hf O O O O O O O O O Hf O O O O O O O O Hf O O O Hf O Hf O O Hf O Hf Hf Hf O O O Hf O O Hf Hf O O Hf O O Hf Hf O O O Hf Hf O O Hf Hf O Hf O O O O Hf Hf O O Hf O O O O B V O O O O O B B O O O V O O O O V B O V O", "tags": "101111000111011101011101101001101000010001110000010101001001000001010111211112112111222122212111221211221122222222112222112121111211212112121221111111111111111111111111", "positions_angstrom": [[3.033, 6.326, 11.26], [4.583, 10.281, 6.038], [5.792, 5.799, 10.951], [0.47, 1.061, 10.338], [8.296, 9.459, 12.953], [8.407, 4.026, 9.967], [7.96, 3.932, 8.424], [3.571, 0.845, 5.28], [2.392, 4.998, 7.542], [7.942, 6.392, 17.765], [5.866, 6.739, 9.63], [8.496, 6.552, 11.74], [2.43, 1.911, 5.797], [1.906, 0.964, 11.051], [4.763, 3.036, 10.341], [3.006, 0.844, 9.856], [4.439, 0.126, 7.641], [1.946, 3.754, 11.31], [9.932, 1.533, 7.296], [9.519, 3.93, 11.127], [9.516, 1.058, 11.037], [4.507, 6.124, 11.843], [4.771, 2.489, 8.819], [1.264, 8.655, 11.797], [5.17, 1.892, 11.442], [3.667, 1.329, 8.443], [3.106, 6.256, 9.641], [2.744, 3.464, 5.369], [8.448, 7.494, 6.595], [8.613, 7.915, 12.57], [1.835, 10.16, 11.977], [3.612, 7.319, 6.325], [2.1, 5.208, 12.02], [7.721, 10.218, 5.856], [0.664, 5.128, 5.676], [2.115, 6.365, 8.374], [6.062, 6.389, 8.064], [9.237, 2.472, 11.805], [2.249, 4.91, 5.917], [8.604, 1.15, 8.15], [9.87, 1.815, 5.693], [5.792, 4.237, 10.545], [0.263, 8.472, 10.485], [8.762, 6.881, 10.171], [9.361, 3.34, 5.355], [0.924, 1.578, 5.228], [7.606, 2.42, 7.965], [9.434, 7.773, 7.873], [8.337, 8.736, 5.554], [10.024, 7.466, 9.364], [4.711, 6.505, 7.203], [2.918, 4.22, 16.047], [7.852, 10.403, 7.469], [9.347, 10.378, 12.113], [9.651, 4.77, 6.099], [9.295, 4.494, 7.671], [0.65, 6.376, 9.021], [6.132, 10.405, 5.511], [3.072, 6.178, 5.269], [9.417, 5.243, 12.095], [4.128, 8.732, 5.739], [7.008, 7.414, 7.289], [8.808, 6.131, 5.764], [6.715, 4.896, 8.053], [2.352, 7.602, 7.335], [0.845, 8.101, 13.281], [8.712, 0.802, 5.113], [2.608, 7.826, 11.54], [2.51, 1.845, 7.424], [8.602, 0.831, 9.728], [6.995, 6.058, 11.956], [0.53, 3.855, 10.535], [8.606, 1.66, 23.814], [3.502, 6.842, 19.709], [8.391, 10.408, 19.768], [5.246, 6.912, 18.533], [7.108, 0.217, 17.998], [8.576, 3.411, 21.859], [4.572, 0.544, 13.761], [2.836, 6.515, 17.658], [0.921, 8.646, 23.887], [4.464, 8.683, 20.181], [7.18, 4.664, 15.898], [0.302, 6.432, 18.231], [4.73, 5.148, 22.343], [8.609, 8.653, 23.823], [8.573, 10.4, 21.867], [2.043, 8.376, 19.684], [5.85, 3.402, 22.047], [3.36, 1.653, 23.825], [8.579, 6.911, 21.858], [4.46, 1.804, 20.131], [0.606, 6.905, 22.058], [3.109, 3.398, 19.758], [9.635, 3.437, 18.224], [9.702, 4.963, 20.212], [3.362, 8.644, 23.814], [7.32, 6.902, 23.44], [1.846, 10.018, 17.887], [9.986, 5.157, 22.345], [7.19, 1.659, 19.969], [6.713, 3.866, 18.78], [7.314, 3.406, 23.44], [3.327, 6.882, 21.865], [0.364, 8.582, 18.526], [3.073, 10.258, 19.687], [9.986, 8.652, 22.356], [3.32, 10.405, 21.869], [3.321, 3.393, 21.86], [3.36, 5.14, 23.82], [9.986, 1.654, 22.352], [0.919, 1.655, 23.882], [0.916, 5.154, 23.877], [7.317, 10.404, 23.448], [5.883, 8.877, 18.433], [8.968, 3.705, 14.953], [0.598, 3.404, 22.061], [2.071, 10.4, 23.457], [6.17, 8.65, 23.871], [0.599, 10.402, 22.074], [8.381, 3.32, 19.802], [6.253, 5.416, 17.578], [6.165, 5.153, 23.869], [3.269, 3.653, 10.402], [8.606, 5.161, 23.81], [2.332, 0.361, 16.131], [5.794, 1.785, 18.476], [6.696, 8.621, 16.637], [6.288, 2.379, 16.549], [2.069, 6.896, 23.45], [8.267, 9.778, 16.452], [1.54, 3.58, 18.363], [4.729, 1.654, 22.349], [9.903, 8.907, 20.164], [6.167, 1.659, 23.872], [9.699, 10.394, 18.074], [7.206, 8.863, 19.815], [4.738, 8.648, 22.347], [0.385, 1.791, 18.308], [5.845, 10.403, 22.063], [9.738, 1.673, 20.147], [2.07, 3.4, 23.448], [5.852, 6.898, 22.049], [4.352, 5.026, 20.2], [1.978, 9.292, 15.003], [3.558, 1.924, 16.173], [3.546, 3.163, 16.69], [0.471, 4.966, 19.007], [0.815, 1.458, 16.385], [4.826, 6.015, 16.056], [6.775, 2.107, 13.838], [4.205, 3.372, 17.921], [2.02, 2.281, 12.037], [8.499, 4.842, 15.519], [1.686, 8.116, 14.386], [1.963, 1.502, 19.62], [4.523, 10.492, 18.255], [9.439, 8.083, 16.943], [3.166, 5.975, 16.102], [9.202, 5.996, 15.779], [2.257, 6.938, 14.892], [6.809, 10.062, 12.534], [8.474, 1.315, 15.85], [5.798, 1.003, 12.867], [8.863, 6.804, 16.843], [1.839, 5.293, 20.021], [7.53, 2.583, 15.381], [8.496, 9.577, 14.521]]}, "structure_after_r2SCAN": {"cell_angstrom": [10.5, 10.5, 29.0], "elements": "Si Si Si O Si O Si O O O O Si Si Si Si O O Si O Si Si O O Si O Si O O Si O O Si O Si O Si Si O Si Si Si O O O O O O O O Si O O O O Si O O O O O O O O O O O O O O O O O O Hf Hf O O O O O O O O O Hf O O O O O O O O Hf O O O Hf O Hf O O Hf O Hf Hf Hf O O O Hf O O Hf Hf O O Hf O O Hf Hf O O O Hf Hf O O Hf Hf O Hf O O O O Hf Hf O O Hf O O O O B V O O O O O B B O O O V O O O O V B O V O", "tags": "101111000111011101011101101001101000010001110000010101001001000001010111211112112111222122212111221211221122222222112222112121111211212112121221111111111111111111111111", "positions_angstrom": [[2.989, 6.385, 11.276], [4.583, 10.281, 6.038], [5.74, 5.863, 10.955], [0.441, 1.15, 10.334], [8.185, 9.577, 12.889], [8.363, 4.063, 9.979], [7.96, 3.932, 8.424], [3.571, 0.845, 5.28], [2.392, 4.998, 7.542], [7.383, 6.67, 17.675], [5.863, 6.773, 9.62], [8.44, 6.616, 11.754], [2.43, 1.911, 5.797], [1.884, 1.02, 11.024], [4.658, 3.104, 10.299], [2.972, 0.84, 9.83], [4.439, 0.126, 7.641], [1.903, 3.794, 11.284], [9.932, 1.533, 7.296], [9.46, 3.994, 11.158], [9.488, 1.123, 11.038], [4.478, 6.274, 11.846], [4.771, 2.489, 8.819], [1.154, 8.745, 11.722], [4.978, 1.946, 11.399], [3.667, 1.329, 8.443], [3.092, 6.313, 9.658], [2.744, 3.464, 5.369], [8.448, 7.494, 6.595], [8.431, 8.012, 12.546], [1.8, 10.211, 11.934], [3.612, 7.319, 6.325], [2.132, 5.211, 12.034], [7.721, 10.218, 5.856], [0.664, 5.128, 5.676], [2.115, 6.365, 8.374], [6.062, 6.389, 8.064], [9.194, 2.525, 11.822], [2.249, 4.91, 5.917], [8.604, 1.15, 8.15], [9.87, 1.815, 5.693], [5.666, 4.303, 10.558], [0.227, 8.584, 10.37], [8.772, 6.917, 10.194], [9.361, 3.34, 5.355], [0.924, 1.578, 5.228], [7.606, 2.42, 7.965], [9.434, 7.773, 7.873], [8.337, 8.736, 5.554], [10.017, 7.482, 9.351], [4.711, 6.505, 7.203], [2.406, 4.372, 15.85], [7.852, 10.403, 7.469], [9.329, 10.427, 12.1], [9.651, 4.77, 6.099], [9.295, 4.494, 7.671], [0.652, 6.39, 9.036], [6.132, 10.405, 5.511], [3.072, 6.178, 5.269], [9.368, 5.312, 12.123], [4.128, 8.732, 5.739], [7.008, 7.414, 7.289], [8.808, 6.131, 5.764], [6.715, 4.896, 8.053], [2.352, 7.602, 7.335], [0.534, 8.266, 13.147], [8.712, 0.802, 5.113], [2.462, 7.837, 11.598], [2.51, 1.845, 7.424], [8.587, 0.858, 9.73], [6.962, 6.051, 11.946], [0.468, 3.933, 10.566], [8.021, 1.952, 23.674], [2.96, 7.13, 19.574], [7.823, 10.7, 19.633], [4.678, 7.226, 18.364], [6.567, 0.508, 17.864], [7.991, 3.703, 21.72], [4.438, 0.472, 13.634], [2.311, 6.592, 17.564], [0.336, 8.938, 23.747], [3.91, 8.98, 20.042], [6.664, 4.928, 15.814], [-0.227, 6.728, 18.124], [4.146, 5.441, 22.204], [8.025, 8.945, 23.683], [7.988, 10.692, 21.728], [1.502, 8.625, 19.528], [5.265, 3.694, 21.907], [2.775, 1.945, 23.686], [7.994, 7.203, 21.718], [3.887, 2.072, 19.999], [0.021, 7.197, 21.918], [2.548, 3.674, 19.612], [9.047, 3.703, 18.072], [9.132, 5.24, 20.066], [2.777, 8.936, 23.674], [6.735, 7.194, 23.3], [1.289, 10.306, 17.796], [9.401, 5.449, 22.205], [6.62, 1.943, 19.841], [6.136, 4.139, 18.655], [6.73, 3.698, 23.3], [2.742, 7.174, 21.726], [-0.194, 8.873, 18.42], [2.531, 10.554, 19.551], [9.401, 8.944, 22.217], [2.736, 10.698, 21.729], [2.736, 3.685, 21.72], [2.775, 5.432, 23.68], [9.402, 1.946, 22.212], [0.334, 1.947, 23.742], [0.332, 5.446, 23.738], [6.733, 10.696, 23.308], [5.337, 9.172, 18.27], [8.458, 4.013, 14.836], [0.013, 3.696, 21.921], [1.486, 10.692, 23.317], [5.586, 8.942, 23.732], [0.014, 10.694, 21.934], [7.818, 3.602, 19.663], [5.706, 5.693, 17.469], [5.58, 5.445, 23.729], [3.148, 3.679, 10.272], [8.022, 5.453, 23.671], [1.767, 0.586, 16.024], [5.246, 2.061, 18.331], [6.186, 8.923, 16.474], [5.76, 2.641, 16.403], [1.485, 7.188, 23.311], [7.767, 10.057, 16.336], [0.974, 3.882, 18.224], [4.144, 1.946, 22.21], [9.346, 9.207, 20.043], [5.582, 1.951, 23.733], [9.154, 10.677, 17.95], [6.643, 9.153, 19.665], [4.153, 8.94, 22.207], [-0.185, 2.092, 18.164], [5.26, 10.695, 21.923], [9.17, 1.964, 20.006], [1.485, 3.692, 23.309], [5.267, 7.19, 21.909], [3.794, 5.306, 20.04], [1.475, 9.44, 14.981], [3.052, 2.086, 16.007], [3.019, 3.331, 16.517], [-0.068, 5.259, 18.893], [0.278, 1.715, 16.252], [4.308, 6.22, 15.928], [6.437, 2.278, 13.739], [3.627, 3.562, 17.767], [2.013, 2.331, 12.015], [7.975, 5.135, 15.424], [1.257, 8.282, 14.32], [1.398, 1.798, 19.476], [3.97, 10.775, 18.112], [8.878, 8.359, 16.889], [2.656, 6.116, 15.997], [8.653, 6.299, 15.687], [1.772, 7.09, 14.817], [6.75, 10.22, 12.374], [8.0, 1.612, 15.805], [5.632, 1.048, 12.774], [8.304, 7.089, 16.76], [1.266, 5.561, 19.939], [7.058, 2.86, 15.29], [8.266, 9.784, 14.46]]}, "run_times": ["melt and quench of 2 cells with the learned potential PET-MAD, 64 runs (168 atoms): 3,073 to 8,856 s each on 4 vCPUs (AMD EPYC, Intel Xeon).", "r²SCAN relaxation, 128 runs (168 atoms): 133 to 904 s each on 16 vCPUs (AMD EPYC, Intel Xeon).", "HSE06 single point, 4 runs (168 atoms): 426 to 1,150 s each on 16 vCPUs (AMD EPYC, Intel Xeon)."]}